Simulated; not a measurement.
{"formula": "MgNbRuRh", "space_group": "F-43m", "property": "Mössbauer parameters", "of": {"nucleus": "99Ru"}, "method": {"name": "r²SCAN", "program": "dft", "known_error": "In our tests its isomer shifts missed 11 measured ones by 0.06 mm/s on average, of a range of 1.9."}, "notes": ["The parameters are for atoms at rest. Velocities are for the γ ray of 89.4 keV.", "The isomer shift is against Ru metal, from the density at the nucleus by a straight line that is fitted to the measured shifts of 11 sites. Four of those are complex ions, which we calculated in salts of our own choice."], "values": {"sites": {"Ru": {"isomer_shift_mm_per_s": -0.2, "quadrupole_coupling_mm_per_s": 0}}}, "structure": {"cell": {"a": 6.234}, "sites": [["Mg", "4a", 0, 0, 0], ["Nb", "4b", 0.5, 0.5, 0.5], ["Ru", "4c", 0.25, 0.25, 0.25], ["Rh", "4d", 0.75, 0.75, 0.75]], "relaxed_in": "r²SCAN", "starting_structure": "a calculated one from the Open Quantum Materials Database"}, "ground_state": {"method": "r²SCAN", "program": "dft", "energy_above_hull_meV_per_atom": 2, "magnetic_order": "none"}, "notes_on_the_results": {"notes": ["By Löwdin's projections, Ru's d orbitals hold 7.61 electrons. These counts move charge from anions to cations, so they compare only between sites with like neighbours, and to about 0.03 electron."]}, "run_times": {"this_property": ["r²SCAN single point with electric field gradients, 2 runs (4 atoms): 17 s (19×19×19 k-mesh) and 30 s (25×25×25 k-mesh) on 4 vCPUs (AMD EPYC).", "r²SCAN single point (4 atoms, 15×15×15 k-mesh): 11 s on 4 vCPUs (AMD EPYC).", "Together these used 3.9 vCPU-minutes."]}}